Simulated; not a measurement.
{"formula": "Cu3Si", "space_group": "Pm-3n", "property": "orbital make-up of the electronic states", "method": {"name": "r²SCAN, with Löwdin's projections of the states", "program": "our DFT code", "known_error": "In our tests on 61 crystals, our DFT code and VASP agreed within 0.05 eV on a centre and 1 point on a share nine times in ten, but another choice of orbitals often changes a share by 10 to 60% of itself, and typically moves a centre by 0.1 eV, or by 0.3 for an early metal's d and 0.7 for a metal's p."}, "notes": ["Our DFT code projects the states on free atoms' orbitals, made orthogonal by Löwdin's method, and our own script averages over energy, so counts and shares are approximate.", "A shell's centre is the mean energy of the middle 80% of its filled states, over all its element's atoms, and its marks are the means around their 10% and 90% points. Its count includes its share of the bonds, so a formally empty shell has one too.", "Energies are from the Fermi level, and states are counted down to −12 eV, or −17 for Si 3p. A shell may have gaps between its marks, so its centre is a mean and needn't be a level. Weight in a distant band can pull a mark far out, and the centre too.", "Densities of states are of both spins, and are converged to about 5%, except beside narrow peaks and in dips. Those at the Fermi level are averaged over about 0.1 eV, so beside a steep edge they take in its tail.", "The rest of the states lies in shells that aren't named, such as most elements' outer s, or in no orbital, as between the atoms. Most metals' empty p shells aren't projected on, so their neighbours' counts and shares take in part of that weight."], "caution": "The crystal's structure or ground state is in some doubt; see the notes after the results.", "values": {"filled_shells": {"Cu 3d": {"electrons_per_atom": 9.7, "centre_eV": -3.95, "lower_mark_eV": -5.5, "upper_mark_eV": -2.7}, "Si 3p": {"electrons_per_atom": 3.5, "centre_eV": -4.73, "lower_mark_eV": -7.7, "upper_mark_eV": -1.0}}, "states_at_the_fermi_level_per_eV_per_atom": 0.35, "mean_states_per_eV_per_atom_in_ranges_from_the_fermi_level": {"−1.5 to 0 eV": 0.22, "−0.3 to 0 eV": 0.25, "0 to 0.3 eV": 0.41, "0 to 1.5 eV": 0.24}, "shares_at_the_fermi_level_percent": {"Si 3p": 49, "Cu 3d": 31, "the rest": 19}, "states_at_the_fermi_level_per_eV_per_atom_of_its_element": {"Cu 3d": 0.15, "Si 3p": 0.69}}, "structure": {"cell": {"a": 4.552}, "sites": [["Cu", "6c", 0.25, 0, 0.5], ["Si", "2a", 0, 0, 0]], "relaxed_in": "r²SCAN", "starting_structure": "a calculated one from the Alexandria database"}, "ground_state": {"method": "r²SCAN", "program": "our DFT code", "energy_above_hull_meV_per_atom": 73, "magnetic_order": "none"}, "notes_on_the_results": {"notes": ["Within 1.5 eV of the Fermi level the density of states, per eV and atom and averaged over about 0.1 eV, is highest (0.45) at +0.35 eV. It stays above half of that from −0.23 to +0.58 eV. Within 1.5 eV of the Fermi level it is lowest (0.076) at +0.80 eV.", "The remaining notes are on the crystal's structure and ground state.", "Another structure of this formula, one built by analogy in space group Pmmn, lies 60 meV per atom below the crystal."]}, "run_times": {"this_property": ["Our DFT code, r²SCAN single point with density of states (8 atoms, 8×8×8 k-mesh, 15×15×15 k-mesh for the density of states): 20 s on 4 vCPUs (Intel Xeon)."]}}